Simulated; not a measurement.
{"formula": "Ni4Rh4Cu", "space_group": "I4/mmm", "property": "magnetic ground state among collinear orders", "method": {"name": "r²SCAN", "program": "dft", "known_error": "On metals of V to Ni other than oxides and halides in our tests, it told rightly whether a magnet has a net moment or is an antiferromagnet in 82 of 96, made strong magnets' net moments 14% too large on average, and gave moments to 13 of 22 that have no magnetic order. Its competing phases and elements may have used any of our builds. Put on one zero, their energies agreed within 0.13 meV per atom in nine of ten, but about one magnetic run in fifty ended in another state."}, "notes": ["The moments are spins alone, and a site's is that within a sphere whose radius is about 0.4 of its atom's shortest bond.", "Moments that are too large can reverse the polarisation's sign, as they do in iron.", "In our tests r²SCAN made most magnetic metals' net moments too large, a few by over half. A weak moment can be several times too large, and even a large one may not be real."], "caution": "Some of these results are doubtful; see the notes after them.", "values": {"magnetic_order": "ferromagnetic", "kind_of_order_is_decided_in_this_method": true, "net_moment_μB_per_formula_unit": 7.15, "magnetisation_T": 0.75, "site_moments_μB": {"Ni": 0.93, "Rh": 0.94, "Cu": 0.09}, "spin_polarisation_at_fermi_level_percent": -32, "list_of_orders": [{"order": "parallel spins", "energy_meV_per_magnetic_atom": 0}, {"order": "spins opposed in none of the Ni–Ni pairs at 2.50 Å, none at 2.53 Å and all at 3.76 Å (no moment on Rh)", "energy_meV_per_magnetic_atom": 49}, {"order": "spins opposed in all of the Ni–Ni pairs at 2.50 Å, half at 2.53 Å, half of the Ni–Rh pairs at 2.60 Å and none of the Ni–Ni pairs at 3.76 Å (0.7 μB on Ni and 0.3 to 0.7 μB on Rh)", "energy_meV_per_magnetic_atom": 53}]}, "structure": {"cell": {"a": 7.82, "c": 3.632}, "sites": [["Ni", "8i", 0.3402, 0, 0], ["Rh", "8h", 0.3319, 0.3319, 0], ["Cu", "2a", 0, 0, 0]], "relaxed_in": "r²SCAN", "starting_structure": "a calculated one from the Alexandria database"}, "ground_state": {"method": "r²SCAN", "program": "dft", "energy_above_hull_meV_per_atom": 35}, "notes_on_the_results": {"notes": ["By their coarse meshes of k-points, the list's energies can be several meV off.", "The polarisation is averaged over about 0.1 eV, and is negative since it favours the minority spin.", "This is the lowest state found from 11 collinear starts. The list's distances and energies, per Ni or Rh atom, are from rougher runs with fewer k-points, on the structure relaxed from parallel spins. With the two compared states relaxed and with the full k-points, the best other state (spins opposed in none of the Ni–Ni pairs at 2.50 Å, none at 2.53 Å, half of Ni–Rh at 2.60 Å and all of Ni–Ni at 3.76 Å) lies 46 meV per Ni or Rh atom higher. The list leaves out further states, from +68 up.", "The ground state leaves out spin–orbit coupling, which is strong on Rh, and can change or remove the moments, and with them the order and any gap."]}}